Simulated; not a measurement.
{"material": "amorphous SiO₂/largely crystalline HfO₂ with an oxide layer of 75% Sn and 25% Ca", "family": "dipole layers between amorphous silica and largely crystalline hafnia", "design": {"dopant": "Ca", "codopant": "Sn", "share": 75}, "added_cations_1e14_per_cm2": {"Ca": 1.81, "Sn": 5.44}, "method": "Learned potentials made this structure. NEP89 quenched the two films, and PET-MAD relaxed them, and then, with every mass set to 25 u, melted the middle of the stack at 5000 K, held it at 3200 K for 4.5 ps, cooled it to 1400 K in 9 ps and then to 100 K, and relaxed it. r²SCAN at 500 eV (PAW, Γ point, dipole correction) then relaxed it for up to 12 steps, towards 0.12 eV/Å. Atoms tagged 0 stayed where the potentials put them, and those tagged 2 moved as one body. The undoped stacks' and crystalline oxides' values were calculated beforehand in the DFT code, with the same PAW files. A threshold shift is the vacuum step of a blank, which is the same stack with a layer of HfO₂, less this stack's.", "check_against_measurements": "This method missed its check: for six elements, differences between mean shifts were 0.32 V off, where 0.25 was allowed and predicting no change gives 0.44. That supports a large change's direction, and not its size. The other quantities are unchecked. No measured shift was compared for Ca. No measured shift was compared for Sn.", "limits": "There is no silicon channel, gate metal or fixed charge, and the layer was put at the interface by hand. The potentials have no explicit long-range electrostatics. PET-MAD's energies favour large dipoles more than r²SCAN's do, so it probably exaggerates differences between layers. The slab's free faces can set its gap. The melt's height is fixed by an assumed volume for each oxide, which the added thickness mostly repeats.", "note": "This is one small glass. Its step scatters from glass to glass by 0.6 to 1.2 V, depending on the layer, so only the mean of many is a prediction. A state's shares are as the DFT code divides it among the atoms, and another division would give other shares.", "zero_of_the_shifts": "The blank only adds HfO₂ to HfO₂, which should shift nothing, yet its vacuum step lies 0.26 ± 0.05 V from that of the stack with no layer, for an unknown cause. So the zero of these shifts is unsure by about that much, and those from the blank were mostly more negative than the measured ones. This layer's mean shift is negative from the blank and positive from the stack with no layer, so the calculation doesn't show which way it moves a threshold.", "threshold_shift_of_all_cells_V": {"mean": -0.205, "standard_error": 0.081, "cells": 120, "mean_from_the_stack_with_no_layer": 0.043}, "r2SCAN": {"vacuum_step_hafnia_less_silica_eV": -0.217, "slab_gap_eV": 1.847, "highest_filled_state_shares": {"Si": 0.0, "O": 0.95, "Hf": 0.05, "Sn": 0.0, "Ca": 0.0}, "lowest_empty_state_shares": {"Si": 0.04, "O": 0.51, "Hf": 0.04, "Sn": 0.41, "Ca": 0.0}, "threshold_shift_V": -1.578, "largest_force_left_eV_per_angstrom": 0.07, "dopants": {"Ca": {"effective_coordination_number": 3.67, "oxygen_bond_angstrom": 2.317, "share_of_its_oxygens_on_Si": 0.38, "share_of_its_oxygens_on_Hf": 0.38}, "Sn": {"effective_coordination_number": 5.3, "oxygen_bond_angstrom": 2.05, "share_of_its_oxygens_on_Si": 0.26, "share_of_its_oxygens_on_Hf": 0.7}}, "Si_O_Si_bridges": 43, "oxygens_on_one_Si": 10, "O_O_bonds": 0}, "structure_from_the_learned_potentials": {"cell_angstrom": [10.5, 10.5, 29.0], "elements": "Si O O Si O O Si O O O O O O O O O O O Si Si O Si O O O O Si Si O O Si O O Si Si O Si O Si Si O O O O Si Si O O O O O O O Si Si O O O Si Si Si O O Si O O O Si O O O Si O O O O Hf O O O O Hf O O O O Hf O O O O O O Hf O Hf O O Hf O O O O Hf Hf Hf Hf Hf O Hf Hf Hf Hf O Hf Hf Hf O Hf O O O O Hf O Hf O O O O O O O O O O Hf O O Hf O Hf O O O O Sn O O O O O Sn O Sn Sn O Sn O O O Ca Sn Ca O O", "tags": "0010011010001101100100001001101110110010011110000110110111001001011101011112112111121122221212222122122211212111212211221112211122121222112221121111111111111111111111", "positions_angstrom": [[9.808, 4.388, 5.965], [6.827, 3.411, 7.759], [9.662, 6.768, 12.142], [0.954, 9.727, 6.412], [6.502, 7.398, 5.416], [4.857, 6.757, 9.868], [2.937, 4.466, 9.113], [2.878, 5.903, 8.321], [8.638, 7.453, 9.769], [0.759, 0.532, 5.426], [5.803, 4.938, 5.968], [9.678, 7.114, 7.42], [7.702, 2.141, 14.367], [4.793, 0.484, 11.332], [9.866, 4.404, 7.579], [3.022, 8.356, 9.121], [10.241, 1.328, 11.828], [4.779, 7.23, 7.253], [6.358, 0.833, 6.4], [9.147, 1.548, 10.668], [8.28, 4.0, 5.57], [10.03, 7.358, 5.857], [0.396, 3.266, 5.472], [7.738, 0.859, 7.299], [6.376, 4.531, 10.108], [0.888, 8.255, 5.731], [6.811, 3.658, 6.162], [9.96, 6.871, 10.569], [2.416, 9.782, 11.194], [4.859, 0.7, 7.116], [10.39, 4.066, 9.076], [2.255, 7.869, 18.485], [5.912, 2.63, 12.279], [3.263, 0.778, 7.551], [5.837, 3.474, 9.014], [3.254, 4.823, 10.691], [3.914, 7.117, 8.596], [10.159, 9.804, 7.434], [6.094, 1.448, 11.13], [6.037, 6.415, 6.611], [4.265, 3.652, 8.577], [0.71, 3.048, 13.488], [5.915, 1.994, 9.648], [1.505, 3.713, 9.017], [4.07, 6.145, 11.156], [0.844, 1.93, 6.277], [7.196, 6.24, 7.77], [6.655, 10.052, 5.419], [10.175, 5.834, 5.29], [2.386, 1.759, 11.67], [10.298, 5.421, 9.961], [2.39, 1.992, 6.84], [2.991, 7.297, 11.623], [3.223, 0.648, 10.802], [7.415, 8.677, 5.813], [0.713, 7.896, 10.371], [9.488, 2.934, 9.855], [3.188, 0.9, 9.196], [9.21, 0.554, 7.946], [8.287, 7.394, 8.188], [1.097, 1.619, 12.692], [6.299, 2.237, 5.555], [8.869, 8.301, 5.169], [2.247, 8.321, 10.547], [10.222, 1.77, 7.477], [8.964, 5.471, 14.312], [10.013, 7.96, 14.516], [6.207, 2.636, 13.939], [7.6, 8.695, 7.456], [9.21, 0.395, 9.534], [2.43, 9.941, 7.08], [10.025, 6.552, 13.748], [2.779, 4.787, 16.741], [6.908, 10.164, 16.179], [6.579, 5.467, 20.13], [6.268, 9.092, 23.82], [7.879, 1.446, 16.514], [2.28, 9.716, 16.032], [2.769, 9.094, 23.822], [10.382, 4.073, 15.935], [4.581, 8.498, 17.594], [3.668, 6.736, 17.294], [0.908, 5.668, 18.057], [4.514, 6.689, 21.817], [5.303, 5.25, 16.445], [4.253, 3.139, 18.124], [4.512, 2.691, 23.394], [9.766, 6.653, 23.778], [1.016, 9.414, 22.008], [2.766, 3.84, 23.831], [9.715, 5.334, 20.06], [6.263, 1.398, 23.764], [3.696, 4.419, 14.358], [2.766, 0.029, 22.288], [1.008, 1.443, 21.809], [6.268, 0.029, 22.291], [4.512, 1.438, 21.808], [8.574, 3.861, 12.283], [9.767, 0.033, 22.294], [9.768, 9.096, 23.826], [9.79, 7.957, 19.608], [4.517, 9.412, 22.002], [8.016, 1.442, 21.812], [4.518, 7.945, 23.398], [1.121, 1.457, 19.716], [6.115, 4.509, 18.407], [1.013, 2.691, 23.398], [2.545, 4.241, 18.773], [6.261, 3.84, 23.821], [9.819, 4.417, 17.951], [8.133, 6.748, 19.634], [9.291, 3.496, 14.166], [8.019, 7.945, 23.399], [7.2, 8.018, 18.37], [6.264, 5.28, 22.297], [2.765, 5.28, 22.304], [6.236, 9.684, 18.058], [0.767, 3.154, 18.695], [1.017, 7.947, 23.403], [9.764, 1.4, 23.769], [4.37, 5.575, 18.718], [2.759, 0.104, 20.03], [3.497, 7.086, 15.279], [9.766, 5.283, 22.305], [8.019, 6.691, 21.816], [4.396, 3.269, 16.1], [9.795, 0.732, 20.193], [6.237, 0.236, 20.07], [8.017, 4.165, 22.011], [8.02, 9.414, 22.006], [2.366, 5.526, 20.237], [2.766, 6.652, 23.775], [8.02, 5.422, 17.947], [2.762, 1.398, 23.759], [1.015, 4.166, 22.016], [6.269, 6.649, 23.769], [7.969, 1.563, 19.727], [1.329, 0.467, 13.801], [4.511, 4.162, 22.006], [8.014, 2.694, 23.398], [9.763, 3.842, 23.831], [4.559, 1.692, 19.687], [1.315, 0.59, 17.89], [1.012, 6.694, 21.821], [6.425, 2.869, 16.753], [6.281, 2.826, 19.654], [5.047, 6.002, 14.525], [2.408, 2.482, 15.742], [7.973, 0.322, 18.209], [1.068, 5.956, 13.92], [9.763, 1.459, 15.666], [2.808, 2.684, 20.094], [2.885, 9.736, 18.02], [8.672, 2.714, 18.18], [0.886, 6.844, 19.709], [1.186, 0.902, 15.834], [6.467, 7.254, 14.35], [1.748, 4.385, 15.031], [7.674, 1.15, 11.324], [5.02, 1.935, 14.683], [5.184, 5.844, 12.292], [7.923, 8.07, 15.629], [6.818, 4.63, 12.009], [1.884, 8.385, 14.301], [6.372, 4.285, 14.013], [4.502, 0.491, 18.052]]}, "structure_after_r2SCAN": {"cell_angstrom": [10.5, 10.5, 29.0], "elements": "Si O O Si O O Si O O O O O O O O O O O Si Si O Si O O O O Si Si O O Si O O Si Si O Si O Si Si O O O O Si Si O O O O O O O Si Si O O O Si Si Si O O Si O O O Si O O O Si O O O O Hf O O O O Hf O O O O Hf O O O O O O Hf O Hf O O Hf O O O O Hf Hf Hf Hf Hf O Hf Hf Hf Hf O Hf Hf Hf O Hf O O O O Hf O Hf O O O O O O O O O O Hf O O Hf O Hf O O O O Sn O O O O O Sn O Sn Sn O Sn O O O Ca Sn Ca O O", "tags": "0010011010001101100100001001101110110010011110000110110111001001011101011112112111121122221212222122122211212111212211221112211122121222112221121111111111111111111111", "positions_angstrom": [[9.808, 4.388, 5.965], [6.827, 3.411, 7.759], [9.558, 6.818, 12.128], [0.954, 9.727, 6.412], [6.502, 7.398, 5.416], [4.859, 6.763, 9.858], [2.939, 4.468, 9.117], [2.878, 5.903, 8.321], [8.617, 7.47, 9.76], [0.759, 0.532, 5.426], [5.803, 4.938, 5.968], [9.678, 7.114, 7.42], [7.55, 2.183, 14.364], [4.759, 0.475, 11.31], [9.866, 4.404, 7.579], [3.006, 8.35, 9.11], [10.206, 1.337, 11.817], [4.779, 7.23, 7.253], [6.358, 0.833, 6.4], [9.103, 1.576, 10.67], [8.28, 4.0, 5.57], [10.03, 7.358, 5.857], [0.396, 3.266, 5.472], [7.738, 0.859, 7.299], [6.368, 4.526, 10.129], [0.888, 8.255, 5.731], [6.811, 3.658, 6.162], [9.925, 6.89, 10.574], [2.38, 9.786, 11.173], [4.859, 0.7, 7.116], [10.381, 4.083, 9.086], [2.07, 8.077, 18.475], [5.831, 2.633, 12.263], [3.263, 0.778, 7.551], [5.839, 3.479, 9.025], [3.268, 4.825, 10.689], [3.914, 7.117, 8.596], [10.159, 9.804, 7.434], [6.057, 1.451, 11.13], [6.037, 6.415, 6.611], [4.265, 3.652, 8.577], [0.659, 3.108, 13.432], [5.897, 1.995, 9.643], [1.498, 3.73, 9.025], [4.066, 6.161, 11.147], [0.844, 1.93, 6.277], [7.196, 6.24, 7.77], [6.655, 10.052, 5.419], [10.175, 5.834, 5.29], [2.353, 1.768, 11.651], [10.272, 5.44, 9.966], [2.39, 1.992, 6.84], [2.968, 7.295, 11.59], [3.192, 0.65, 10.798], [7.415, 8.677, 5.813], [0.686, 7.902, 10.376], [9.476, 2.948, 9.842], [3.169, 0.904, 9.188], [9.21, 0.554, 7.946], [8.287, 7.394, 8.188], [1.057, 1.673, 12.669], [6.299, 2.237, 5.555], [8.869, 8.301, 5.169], [2.223, 8.32, 10.534], [10.222, 1.77, 7.477], [8.831, 5.426, 14.198], [9.789, 7.969, 14.551], [6.058, 2.677, 13.932], [7.6, 8.695, 7.456], [9.189, 0.417, 9.532], [2.43, 9.941, 7.08], [9.855, 6.586, 13.744], [2.623, 4.95, 16.701], [6.743, 10.323, 16.168], [6.394, 5.694, 20.077], [6.088, 9.328, 23.782], [7.733, 1.592, 16.497], [2.08, 9.825, 16.059], [2.59, 9.331, 23.783], [10.27, 4.199, 15.896], [4.396, 8.684, 17.585], [3.465, 6.939, 17.261], [0.745, 5.89, 17.988], [4.335, 6.925, 21.779], [5.156, 5.364, 16.412], [4.107, 3.343, 18.108], [4.333, 2.927, 23.355], [9.586, 6.889, 23.74], [0.836, 9.65, 21.97], [2.586, 4.076, 23.793], [9.532, 5.538, 19.993], [6.084, 1.634, 23.726], [3.558, 4.548, 14.317], [2.587, 0.265, 22.25], [0.829, 1.679, 21.77], [6.088, 0.266, 22.253], [4.332, 1.675, 21.77], [8.492, 3.754, 12.253], [9.588, 0.269, 22.256], [9.588, 9.333, 23.788], [9.613, 8.149, 19.542], [4.338, 9.648, 21.964], [7.837, 1.678, 21.774], [4.338, 8.181, 23.36], [0.943, 1.68, 19.69], [5.95, 4.713, 18.38], [0.834, 2.927, 23.36], [2.388, 4.438, 18.75], [6.081, 4.076, 23.783], [9.658, 4.61, 17.906], [7.958, 6.952, 19.593], [9.23, 3.452, 14.151], [7.839, 8.182, 23.361], [7.031, 8.195, 18.281], [6.085, 5.516, 22.259], [2.585, 5.517, 22.266], [6.059, 9.872, 18.037], [0.591, 3.377, 18.688], [0.837, 8.183, 23.365], [9.585, 1.637, 23.731], [4.197, 5.795, 18.665], [2.587, 0.317, 19.992], [3.387, 7.241, 15.231], [9.587, 5.519, 22.266], [7.84, 6.927, 21.778], [4.261, 3.396, 16.084], [9.624, 0.953, 20.148], [6.056, 0.446, 20.024], [7.837, 4.401, 21.973], [7.841, 9.65, 21.968], [2.185, 5.74, 20.192], [2.587, 6.888, 23.736], [7.858, 5.62, 17.892], [2.582, 1.634, 23.721], [0.836, 4.403, 21.978], [6.09, 6.886, 23.731], [7.8, 1.758, 19.688], [1.251, 0.542, 13.805], [4.332, 4.398, 21.968], [7.835, 2.93, 23.36], [9.584, 4.078, 23.792], [4.397, 1.898, 19.654], [1.156, 0.804, 17.856], [0.833, 6.93, 21.782], [6.266, 2.98, 16.706], [6.126, 3.032, 19.613], [4.929, 6.108, 14.514], [2.27, 2.624, 15.731], [7.809, 0.487, 18.197], [0.929, 6.077, 13.914], [9.646, 1.629, 15.57], [2.642, 2.889, 20.052], [2.714, 9.928, 18.032], [8.522, 2.89, 18.119], [0.708, 7.045, 19.669], [1.064, 1.046, 15.818], [6.382, 7.32, 14.384], [1.628, 4.517, 15.003], [7.635, 1.153, 11.315], [4.837, 2.027, 14.666], [5.175, 5.907, 12.286], [7.759, 8.181, 15.729], [6.79, 4.65, 12.044], [1.682, 8.48, 14.345], [6.221, 4.321, 13.994], [4.317, 0.692, 18.001]]}, "run_times": ["melt and quench of 2 cells with the learned potential PET-MAD, 64 runs (166 atoms): 2,030 to 5,473 s each on 4 vCPUs (AMD EPYC, Intel Xeon).", "r²SCAN relaxation, 126 runs (166 atoms): 122 to 878 s each on 16 vCPUs (AMD EPYC, Intel Xeon).", "HSE06 single point, 4 runs (166 atoms): 543 to 712 s each on 16 vCPUs (AMD EPYC, Intel Xeon)."]}